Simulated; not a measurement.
{"formula": "RbTlPbF6", "space_group": "P312", "property": "electric field gradients and quadrupole couplings", "method": {"name": "r²SCAN", "program": "dft", "known_error": "In our tests on 74 crystals, 83 quadrupole couplings of various elements lay typically 10% from the measured ones, and within 25% four times in five, though small ones can be far off."}, "notes": ["The gradients are for atoms at rest. Vzz is the tensor's principal value of largest size. A coupling is the size of eQVzz/h, for the isotope's tabulated quadrupole moment Q (Stone, IAEA, INDC(NDS)-0833, 2021).", "Spin–orbit coupling is left out, which can move the gradients at and beside Tl and Pb. In our tests it moved some heavy elements' by next to nothing, and Bi's in Bi₂Se₃ by over half.", "We haven't compared a gradient at Tl and Pb with measurement, so the known error doesn't cover it.", "The remaining notes are on the crystal's structure and ground state.", "The gap of a halide in r²SCAN is typically 25 to 35% too narrow, by our tests."], "values": {"sites": {"Rb": {"Vzz_1e21_V_per_m2": 0.94, "asymmetry": 0.0, "Vzz_axis": "along c", "isotope": "87Rb", "quadrupole_coupling_size_MHz": 3.05, "highest_NQR_line_MHz": 1.52}, "Tl": {"Vzz_1e21_V_per_m2": 9.91, "asymmetry": 0.0}, "Pb": {"Vzz_1e21_V_per_m2": 14.6, "asymmetry": 0.0}, "F": {"Vzz_1e21_V_per_m2": 9.05, "asymmetry": 0.35}}}, "structure": {"cell": {"a": 6.343, "c": 5.472}, "sites": [["Rb", "1a", 0, 0, 0], ["Tl", "1d", "1/3", "2/3", 0.5], ["Pb", "1f", "2/3", "1/3", 0.5], ["F", "6l", 0.0304, 0.3872, 0.2885]], "relaxed_in": "r²SCAN", "starting_structure": "a calculated one from the Alexandria database"}, "ground_state": {"method": "r²SCAN", "program": "dft", "energy_above_hull_meV_per_atom": 69, "magnetic_order": "none"}, "run_times": {"this_property": ["r²SCAN single point with electric field gradients (9 atoms, 252 k-points): 16 s on 4 vCPUs (Intel Xeon)."]}}